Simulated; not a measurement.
{"formula": "PdAg2Au4", "space_group": "Cmmm", "property": "relaxed structure and formation energy", "method": {"name": "r²SCAN", "program": "dft", "known_error": "On alloys and other crystals with few anions or none in our tests, it missed measured formation enthalpies by 0.05 eV per atom and volumes by 1.5% on average. Its competing phases and elements may have used any of our builds. Put on one zero, their energies agreed within 0.13 meV per atom in nine of ten, but about one magnetic run in fifty ended in another state."}, "notes": ["A learned potential took the relaxation's first steps, and DFT finished it. No distortion of lower symmetry was looked for, except any that an order of spins or orbitals brings, so the crystal may be unstable against one.", "The values with spin–orbit coupling rest on a further run, with no atom moved. All the others leave it out.", "The hull is built from a list of measured and predicted phases of these elements, in the same method. Most of those were relaxed by a learned potential and then loosely by DFT, which in a few left the potential's cell as it was.", "In our tests the cohesive energies of 22 transition metals missed by 0.4 eV per atom on average, and a compound carries its elements' errors in proportion.", "The states at the Fermi level are averaged over about 0.1 eV.", "A label such as Au1 counts that element's sites, in the structure's order.", "The formation energy is relative to fcc Pd (ferromagnetic in r²SCAN, unlike the real metal; the moments lower that metal by about 10 meV per Pd atom), fcc Ag and fcc Au.", "Our list of phases has no other structure of this formula, so none was compared."], "structure": {"cell": {"a": 2.884, "b": 29.534, "c": 2.85}, "sites": [["Pd", "2a", 0, 0, 0], ["Ag", "4j", 0, 0.2906, 0.5], ["Au", "4i", 0, 0.1387, 0], ["Au", "4j", 0, 0.4334, 0.5]], "relaxed_in": "r²SCAN", "before_relaxation": {"source": "a calculated one from the Alexandria database", "space_group": "Cmmm", "cell": {"a": 2.937, "b": 29.443, "c": 2.901}, "sites": [["Pd", "2a", 0, 0, 0], ["Ag", "4j", 0, 0.2912, 0.5], ["Au", "4i", 0, 0.1382, 0], ["Au", "4j", 0, 0.4335, 0.5]]}}, "values": {"formation_energy_eV_per_atom": -0.03, "energy_above_hull_meV_per_atom": 68, "cohesive_energy_eV_per_atom": 3.39, "band_gap_eV": 0.0, "states_at_fermi_level_per_eV_per_atom": 0.32, "unenhanced_sommerfeld_coefficient_mJ_per_K2_per_mol_of_atoms": 0.76, "density_g_per_cm3": 15.19, "volume_Å3_per_atom": 17.34, "magnetic_order": "none", "formation_energy_with_spin_orbit_eV_per_atom": -0.032, "band_gap_with_spin_orbit_eV": 0.0, "states_at_fermi_level_with_spin_orbit_per_eV_per_atom": 0.33, "dimensions_of_bonding": 3, "is_polar": false, "nearest_neighbours_Å": {"Ag–Ag": 2.8, "Pd–Au": 2.82, "Au–Au": 2.85}, "neighbours": {"Pd": "8 Au at 2.82 Å and 4 Pd (2 at 2.85 and 2 at 2.88 Å) [cuboctahedron]", "Ag": "6 Ag (2 at 2.80, 2 at 2.85 and 2 at 2.88 Å) and 4 Au at 2.91 Å", "Au1": "8 Au (2 at 2.85, 2 at 2.88 and 4 at 2.94 Å) and 4 Ag at 2.91 Å [cuboctahedron]", "Au2": "4 Pd at 2.82 Å and 8 Au (2 at 2.85, 2 at 2.88 and 4 at 2.94 Å) [cuboctahedron]"}, "lowest_mixture_of_other_formulas": [{"formula": "PdAgAu2", "space_group": "P4/mmm", "share_of_atoms": 0.429, "formation_energy_eV_per_atom": -0.122, "structure_is_from": "Alexandria"}, {"formula": "PdAg4Au7", "space_group": "P-1", "share_of_atoms": 0.429, "formation_energy_eV_per_atom": -0.087, "structure_is_from": "Alexandria"}, {"formula": "AgAu3", "space_group": "Pm-3m", "share_of_atoms": 0.143, "formation_energy_eV_per_atom": -0.06, "structure_is_from": "the Materials Project"}], "energy_above_that_mixture_meV_per_atom": 68}, "notes_on_the_results": {"notes": ["No lower state came from starting with parallel or opposed spins."]}, "run_times": {"relaxation_and_ground_state": ["The learned potential PET-MAD, first guess at the structure, which DFT may not use (7 atoms): 12 s on 4 vCPUs (AMD EPYC).", "r²SCAN single point, 10 runs: from 7 s (7 atoms, 324 k-points, light settings) to 29 s (14 atoms, 132 k-points, spin-polarised, light settings) on 4 vCPUs (AMD EPYC), summing to 2.3 min.", "r²SCAN single point, 3 runs (14 atoms, spin-polarised, light settings): from 13 s (162 k-points) to 17 s (144 k-points) on 16 vCPUs, summing to 47 s.", "r²SCAN relaxation, 2 runs (7 atoms, 5 steps): 8 s (320 k-points) and 16 s (720 k-points) on 16 vCPUs (AMD EPYC).", "r²SCAN single point with band energies (7 atoms, 360 k-points, bands at 334 k-points): 12 s on 16 vCPUs (AMD EPYC).", "r²SCAN single point with density of states (7 atoms, 180 k-points, 1,440-point k-mesh for the density of states): 23 s on 4 vCPUs (AMD EPYC).", "r²SCAN+SOC single point with density of states (7 atoms, 180 k-points, 1,440-point k-mesh for the density of states): 31 s on 16 vCPUs (AMD EPYC).", "Together these used 42 vCPU-minutes."]}}